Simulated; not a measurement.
{"formula": "NiSi2P3", "space_group": "Imm2", "property": "plasma frequency and Fermi velocity", "method": {"name": "r²SCAN", "program": "The DFT code and BoltzTraP2 26.3.1", "known_error": "In our tests on 28 metals, its plasma frequencies missed the measured ones by 13% in the median and were mostly too high, most of all in the magnets Fe and FeSn, at 1.7 and 2.6 times the measured."}, "notes": ["BoltzTraP2 interpolated the bands from 408 irreducible k-points. The sums over the Fermi surface are at 300 K, without spin–orbit coupling. The plasma frequency is Drude's, unscreened. All electrons are taken to have one mean free path λ, which isn't calculated. Correlations that make electrons heavier are left out."], "values": {"plasma_frequency_eV": 2.62, "rms_fermi_velocity_1e5_m_per_s": 4.67, "resistivity_times_mean_free_path_1e-16_ohm_m2": 34.9, "lowest_plasma_frequency_eV": 1.85, "highest_plasma_frequency_eV": 3.65, "resistivity_times_mean_free_path_along_best_axis_1e-16_ohm_m2": 18.1, "resistivity_times_mean_free_path_along_worst_axis_1e-16_ohm_m2": 66.9}, "structure": {"cell": {"a": 3.516, "b": 11.079, "c": 5.28}, "sites": [["Ni", "2a", 0, 0, 0], ["Si", "4d", 0, 0.3352, 0.01], ["P", "2b", 0, 0.5, 0.2595], ["P", "4d", 0, 0.1618, 0.241]], "relaxed_in": "r²SCAN", "starting_structure": "a calculated one from the Materials Project"}, "ground_state": {"method": "r²SCAN", "program": "dft", "energy_above_hull_meV_per_atom": 5, "magnetic_order": "none"}, "notes_on_the_results": {"notes": ["The plasma frequency is 3.65 eV along a, 1.94 along b and 1.85 along c, with a root mean square of 2.62.", "The resistivity times λ is 18.1 × 10⁻¹⁶ Ω m² along a, 64.4 along c and 66.9 along b, with a harmonic mean of 34.9."]}, "run_times": {"this_property": ["r²SCAN single point with band energies (6 atoms, 432 k-points, bands at 162 k-points): 15 s on 4 vCPUs (AMD EPYC).", "r²SCAN single point with band energies, 2 runs (6 atoms, 432 k-points): 8 s (bands at 408 k-points) and 8 s (bands at 320 k-points) on 16 vCPUs.", "BoltzTraP2, band interpolation and Boltzmann transport, 2 runs (6 atoms, 3 bands): 3 s (162 irreducible k-points) and 3 s (408 irreducible k-points) on 4 vCPUs (Intel Xeon).", "Together these used 5.7 vCPU-minutes."]}}